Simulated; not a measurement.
{"formula": "CoC2O4·2H2O", "space_group": "C2/c", "property": "surface energy and band edges", "of": {"face": "(1 0 0)", "termination": "H, with O at 0.78 Å beneath it as cut"}, "method": {"name": "r²SCAN+U+rVV10 (U = 2.3 eV on Co) on a slab, with HSE06 for the band edges that are marked so", "program": "dft", "known_error": "Magnets with a gap are untested, and on ten faces of other crystals ionisation energies were on average 0.8 eV too low in r²SCAN and 0.4 eV off in HSE06, and up to 1.7 and 1.1 too low. No slab in those tests had a U."}, "notes": ["The slab was started in the crystal's magnetic order, and no other was tried at the face.", "Layers, chains or molecules can stay where the learned potential left them, with forces under the limit, so the outer atoms' moves are unsure.", "The moments are sizes, for each element's outermost atoms, however deep those lie. Each is within a sphere whose radius is about 0.4 of its atom's shortest bond, so a change in that bond at the face changes the value by that alone.", "The cut isn't flat, but goes round some atoms.", "The cut breaks only hydrogen bonds, 7.8 H···O (1.80 Å) per nm², for the two new faces together.", "The slab is bare and stoichiometric. A learned potential (PET-OMat) chose its cut and starting positions, from which r²SCAN+U+rVV10 relaxed it, with its middle held. A reconstruction may have been missed.", "The remaining notes are on the crystal's structure and ground state.", "In our tests on oxides, the gap in r²SCAN with a U missed measured ones by 0.5 eV on average, and was about as often too wide as too narrow.", "r²SCAN+U+rVV10 can choose the wrong magnetic order, or give one to a crystal that really has none."], "caution": "Some of these results are doubtful; see the notes after them.", "values": {"surface_energy_J_per_m2": 0.3, "ionisation_energy_eV": 5.61, "electron_affinity_eV": 2.57, "ionisation_energy_hse06_eV": 6.13, "electron_affinity_hse06_eV": 2.06, "gap_at_face_eV": 3.03, "tensile_surface_stress_averaged_over_directions_N_per_m": 0.1, "outer_atoms_move_out_from_slab_middle_A": {"H": -0.09}, "moment_within_spheres_of_topmost_atoms_μB": {"Co": 2.63}, "their_moment_within_spheres_in_the_crystal_μB": {"Co": 2.64}}, "structure": {"cell": {"a": 11.061, "b": 5.441, "c": 9.382, "beta": 124.47}, "sites": [["Co", "4e", 0, 0.0605, 0.25], ["H", "8f", 0.1681, 0.1531, 0.1434], ["H", "8f", 0.2307, 0.3784, 0.6522], ["C", "8f", 0.0511, 0.4382, 0.8505], ["O", "8f", 0.0885, 0.3565, 0.4247], ["O", "8f", 0.0888, 0.2327, 0.9235], ["O", "8f", 0.1837, 0.0559, 0.2403]], "relaxed_in": "r²SCAN+U+rVV10 (U = 2.3 eV on Co)", "starting_structure": "a measured one from the Crystallography Open Database", "slab": {"atoms": 260, "thickness_A": 22.8, "surface_cell": {"a": 10.88, "b": 10.85, "gamma": 120.1}}}, "ground_state": {"method": "r²SCAN+U+rVV10", "program": "dft", "energy_above_hull_meV_per_atom": 41, "magnetic_order": "antiferromagnetic"}, "notes_on_the_results": {"notes": ["In HSE06 the crystal and the slab may have their open shells in different states, so its band edges are less sure.", "In the slab's middle, the orbitals that have a U started from the crystal's own filling. Near its faces they went on from a thinner slab's, which had started from that too. The free atoms were slightly shaken. Some or all of the outer Co ions ended in another filling than the crystal's. The outer ions' other fillings weren't searched, and one may lie lower.", "The remaining notes are on the crystal's structure and ground state.", "Its volume ends 6% smaller than in the measured structure from which it began. The calculation leaves out thermal and zero-point expansion."]}, "run_times": {"this_property": ["The learned potential PET-OMat, first guess at the structure, which DFT may not use (52 atoms): 16 s on 4 vCPUs (AMD EPYC).", "The learned potential PET-OMat, screening and relaxations of candidate slabs, 6 runs: from 6 s (at most 96 atoms) to 15 min (at most 200 atoms, 8 faces) on 16 vCPUs, summing to 27 min.", "r²SCAN+U+rVV10 relaxation in a fixed cell, 15 runs (spin-polarised): from 69 s (52 atoms, 24 k-points, 5 steps) to 39 min (104 atoms, 6 k-points, cell with vacuum, 7 steps) on 16 vCPUs, summing to 3.0 h.", "r²SCAN+U+rVV10 single point, 22 runs (spin-polarised): from 28 s (52 atoms, 24 k-points) to 24 min (156 atoms, 6 k-points, cell with vacuum) on 16 vCPUs, summing to 77 min.", "r²SCAN+U+rVV10 single point with band energies, 8 runs (spin-polarised): from 50 s (52 atoms, 20 k-points, bands at 1 k-point) to 17 min (260 atoms, 4 k-points, bands at 14 k-points, cell with vacuum) on 16 vCPUs (Intel Xeon), summing to 53 min.", "HSE06 single point with band energies (52 atoms, 12 k-points, bands at 1 k-point, spin-polarised): 1.9 min on 16 vCPUs (AMD EPYC).", "HSE06 single point, 5 runs (4 k-points, spin-polarised, cell with vacuum): from 7.8 min to 23 min (both of those: 104 atoms) on 16 vCPUs (Intel Xeon), summing to 71 min.", "Together these used 109 vCPU-hours.", "These runs were for 6 cuts of its faces together."]}}